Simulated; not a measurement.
{"formula": "RuIr2Ga4", "space_group": "I4/mmm", "property": "relaxed structure and formation energy", "method": {"name": "r²SCAN", "program": "our DFT code", "known_error": "On alloys and other crystals with few anions or none in our tests, it missed measured formation enthalpies by 0.05 eV per atom and volumes by 1.5% on average. Its competing phases and elements may have used any of our builds. Put on one zero, their energies agreed within 0.13 meV per atom in nine of ten, but about one magnetic run in fifty ended in another state."}, "notes": ["A learned potential took the relaxation's first steps, and DFT finished it. No distortion of lower symmetry was looked for, except any that an order of spins or orbitals brings, so the crystal may be unstable against one.", "The values with spin–orbit coupling rest on a further run, with no atom moved. All the others leave it out. In our tests on six compounds, our DFT code and VASP differed by 0.01 eV per atom on average in the coupling's effect on the formation energy.", "The hull is built from a list of measured and predicted phases of these elements, in the same method. Most of those were relaxed by a learned potential and then loosely by DFT, which in a few left the potential's cell as it was.", "In our tests the cohesive energies of 22 transition metals missed by 0.4 eV per atom on average, and a compound carries its elements' errors in proportion.", "The states at the Fermi level are averaged over about 0.1 eV.", "The formation energy is relative to hcp Ru, fcc Ir and α-Ga.", "Our list of phases has no other structure of this formula, so none was compared."], "values": {"formation_energy_eV_per_atom": -0.401, "energy_above_hull_meV_per_atom": 83, "cohesive_energy_eV_per_atom": 4.96, "band_gap_eV": 0.0, "states_at_fermi_level_per_eV_per_atom": 0.32, "unenhanced_sommerfeld_coefficient_mJ_per_K2_per_mol_of_atoms": 0.74, "density_g_per_cm3": 12.01, "volume_Å3_per_atom": 15.1, "magnetic_order": "none", "formation_energy_with_spin_orbit_eV_per_atom": -0.382, "band_gap_with_spin_orbit_eV": 0.0, "states_at_fermi_level_with_spin_orbit_per_eV_per_atom": 0.33, "dimensions_of_bonding": 3, "is_polar": false, "nearest_neighbours_Å": {"Ir–Ga": 2.58, "Ru–Ga": 2.58}, "neighbours": {"Ru": "8 Ga at 2.58 Å and 4 Ir at 2.99 Å [distorted cuboctahedron]", "Ir": "8 Ga at 2.58 Å, 2 Ir at 2.96 Å and 2 Ru at 2.99 Å [distorted cuboctahedron]", "Ga": "2 Ru at 2.58 Å, 4 Ir at 2.58 Å and 6 Ga (2 at 2.96 and 4 at 2.99 Å)"}, "lowest_mixture_of_other_formulas": [{"formula": "Ir3Ga5", "space_group": "P-4n2", "share_of_atoms": 0.457, "formation_energy_eV_per_atom": -0.517, "structure_is_from": "the Materials Project"}, {"formula": "RuIrGa2", "space_group": "Fm-3m", "share_of_atoms": 0.457, "formation_energy_eV_per_atom": -0.46, "structure_is_from": "the Materials Project"}, {"formula": "RuGa2", "space_group": "Fddd", "share_of_atoms": 0.086, "formation_energy_eV_per_atom": -0.439, "structure_is_from": "the Materials Project"}], "energy_above_that_mixture_meV_per_atom": 83}, "structure": {"cell": {"a": 5.978, "c": 5.916}, "sites": [["Ru", "2a", 0, 0, 0], ["Ir", "4c", 0, 0.5, 0], ["Ga", "8f", 0.25, 0.25, 0.25]], "relaxed_in": "r²SCAN", "before_relaxation": {"source": "a calculated one from the Alexandria database", "space_group": "I4/mmm", "cell": {"a": 6.044, "c": 5.984}, "sites": [["Ru", "2a", 0, 0, 0], ["Ir", "4c", 0, 0.5, 0], ["Ga", "8f", 0.25, 0.25, 0.25]]}}, "notes_on_the_results": {"notes": ["No lower state came from starting with parallel or opposed spins."]}, "run_times": {"relaxation_and_ground_state": ["The learned potential PET-MAD, first guess at the structure, which DFT may not use (7 atoms): 12 s on 4 vCPUs (AMD EPYC).", "Our DFT code, r²SCAN single point, 10 runs: from 4 s (7 atoms, 7×7×7 k-mesh, light settings) to 13 s (14 atoms, 144 k-points, spin-polarised, light settings) on 4 vCPUs, summing to 71 s.", "Our DFT code, r²SCAN single point (14 atoms, 180 k-points, spin-polarised, light settings): 21 s on 16 vCPUs (AMD EPYC).", "Our DFT code, r²SCAN relaxation (7 atoms, 7×7×7 k-mesh, 5 steps): 13 s on 4 vCPUs (Intel Xeon).", "Our DFT code, r²SCAN single point with band energies (7 atoms, 8×8×8 k-mesh, bands at 197 k-points): 9 s on 4 vCPUs (AMD EPYC).", "Our DFT code, r²SCAN single point with density of states (7 atoms, 192 k-points, 1,536-point k-mesh for the density of states): 12 s on 4 vCPUs (Intel Xeon).", "Our DFT code, r²SCAN+SOC single point with density of states (7 atoms, 192 k-points, 1,536-point k-mesh for the density of states): 12 s on 16 vCPUs (AMD EPYC).", "Together these used 17 vCPU-minutes."]}}